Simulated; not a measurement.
{"formula": "Zr5Sn3Si", "space_group": "P6_3/mcm", "property": "plasma frequency and Fermi velocity", "method": {"name": "r²SCAN", "program": "The DFT code and BoltzTraP2 26.3.1", "known_error": "In our tests on 28 metals, its plasma frequencies missed the measured ones by 13% in the median and were mostly too high, most of all in the magnets Fe and FeSn, at 1.7 and 2.6 times the measured."}, "notes": ["BoltzTraP2 interpolated the bands from 768 irreducible k-points. The sums over the Fermi surface are at 300 K, without spin–orbit coupling. The plasma frequency is Drude's, unscreened. All electrons are taken to have one mean free path λ, which isn't calculated. Correlations that make electrons heavier are left out."], "values": {"plasma_frequency_eV": 2.82, "rms_fermi_velocity_1e5_m_per_s": 3.65, "resistivity_times_mean_free_path_1e-16_ohm_m2": 23.8, "lowest_plasma_frequency_eV": 2.15, "highest_plasma_frequency_eV": 3.82, "resistivity_times_mean_free_path_along_best_axis_1e-16_ohm_m2": 14.6, "resistivity_times_mean_free_path_along_worst_axis_1e-16_ohm_m2": 34.7}, "structure": {"cell": {"a": 8.677, "c": 5.875}, "sites": [["Zr", "4d", "1/3", "2/3", 0], ["Zr", "6g", 0.2575, 0, 0.25], ["Sn", "6g", 0.6051, 0, 0.25], ["Si", "2b", 0, 0, 0]], "relaxed_in": "r²SCAN", "starting_structure": "a calculated one from the Materials Project"}, "ground_state": {"method": "r²SCAN", "program": "dft", "energy_above_hull_meV_per_atom": 0, "magnetic_order": "none"}, "notes_on_the_results": {"notes": ["The plasma frequency is 2.15 eV in the ab plane and 3.82 along c, with a root mean square of 2.82.", "The resistivity times λ is 34.7 × 10⁻¹⁶ Ω m² in the ab plane and 14.6 along c, with a harmonic mean of 23.8."]}, "run_times": {"this_property": ["r²SCAN single point with band energies, 9 runs (18 atoms, 175 k-points): from 9 s (bands at 30 k-points) to 1.8 min (bands at 768 k-points) on 16 vCPUs (AMD EPYC), summing to 6.4 min.", "BoltzTraP2, band interpolation and Boltzmann transport, 5 runs (18 atoms, 9 bands): from 3 s (30 irreducible k-points) to 7 s (768 irreducible k-points) on 4 vCPUs (AMD EPYC), summing to 21 s.", "Together these used 1.7 vCPU-hours."]}}